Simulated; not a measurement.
{"series": "Binding of C₃H₂O₄²⁻, to give Ru(III) with n × malonate, at a net charge of +3 − 2n", "what_changes": "the number of ligands, n", "about": "These values are gathered from the members' own records, and the series may have further members that aren't given here. A pair of members is compared in the methods that have both. The methods disagree on it if two put it in opposite orders, each by more than any stated margin, and it's otherwise too close to tell if one is within that margin. Signs are counted likewise. A percentage is null where the mean size is within the margin. Agreement between methods doesn't show that they're right.", "quantities": [{"quantity": "log₁₀ K of binding, with 12 outer waters", "methods_and_checks": ["Single points in def2-TZVPD and SMD water, with any CCSD(T) in a local approximation (DLPNO) and near its basis limit, on B3LYP-D4's structures and vibrations of the lowest forms that a learned potential proposed, at 25 °C. Any CCSD(T) has ωB97M-V's outer waters. All methods share their arrangements, which scatter by about 6 kJ/mol a solute, so small differences between members may be chance. Against 553 binding constants that were measured, or follow from measured constants, ωB97M-V's values with 12 outer waters were 2.5 powers of ten off on average (50% of their mean size), with a mean error of +1.8. The other methods' average misses were: PBE0-D3(BJ) 3.3, r²SCAN-D4 2.9, CCSD(T) 2.5 (on 131). Between like-charged cases that differ only in the ion or the ligand, the 2741 changes were off by 67% of their measured mean size, and 92% of the 1754 of a power of ten or more had the right sign. Within one oxidation state, the 2708 changes were off by 67% of their measured mean size, and 92% of the 1736 of a power of ten or more had the right sign. The check of ωB97M-V, whose marks were 2 powers of ten, 50% and 85%, was missed."], "members": [{"member": "n = 1", "note": "[Ru(H₂O)₆]³⁺ + C₃H₂O₄²⁻ ⇌ [Ru(C₃H₂O₄)(H₂O)₄]⁺ + 2 H₂O.", "ωB97M-V": 12.9, "PBE0-D3(BJ)": 14.3, "r²SCAN-D4": 14.5}, {"member": "n = 2", "note": "[Ru(C₃H₂O₄)(H₂O)₄]⁺ + C₃H₂O₄²⁻ ⇌ [Ru(C₃H₂O₄)₂(H₂O)₂]⁻ + 2 H₂O.", "ωB97M-V": 6.4, "PBE0-D3(BJ)": 7.6, "r²SCAN-D4": 6.4}, {"member": "n = 3", "note": "[Ru(C₃H₂O₄)₂(H₂O)₂]⁻ + C₃H₂O₄²⁻ ⇌ [Ru(C₃H₂O₄)₃]³⁻ + 2 H₂O.", "ωB97M-V": 2.3, "PBE0-D3(BJ)": 1.3, "r²SCAN-D4": 0.7}], "agreement": {"margin": 0.5, "all methods": {"on_each_member's_sign": {"agree": 3, "disagree": 0}, "on_each_pair's_order": {"agree": 3, "disagree": 0}}, "PBE0-D3(BJ) against ωB97M-V": {"on_each_member's_sign": {"agree": 3, "disagree": 0}, "on_each_pair's_order": {"agree": 3, "disagree": 0}, "mean_difference": 0.533, "mean_absolute_difference_as_percent_of_the_mean_size": 16.7, "mean_absolute_difference_in_changes_between_members_as_percent_of_their_mean_size": 22.6}, "r²SCAN-D4 against ωB97M-V": {"on_each_member's_sign": {"agree": 3, "disagree": 0}, "on_each_pair's_order": {"agree": 3, "disagree": 0}, "mean_difference": 0.0, "mean_absolute_difference_as_percent_of_the_mean_size": 14.8, "mean_absolute_difference_in_changes_between_members_as_percent_of_their_mean_size": 30.2}}}, {"quantity": "log₁₀ K of binding, with no outer waters", "methods_and_checks": ["Single points in def2-TZVPD and SMD water, with any CCSD(T) in a local approximation (DLPNO) and near its basis limit, on B3LYP-D4's structures and vibrations of the lowest forms that a learned potential proposed, at 25 °C. Each species' form was chosen by ωB97M-V, allowing for outer waters, and so needn't be its lowest without them, or in another method. Against 553 binding constants that were measured, or follow from measured constants, ωB97M-V's values with no outer waters were 9.3 powers of ten off on average (185% of their mean size), with a mean error of +9.3. The other methods' average misses were: PBE0-D3(BJ) 10.0, r²SCAN-D4 10.1, LC-ωPBE-D3(BJ) 10.4, CCSD(T) 9.1 (on 188). Between like-charged cases that differ only in the ion or the ligand, the 2741 changes were off by 121% of their measured mean size, and 93% of the 1754 of a power of ten or more had the right sign. Within one oxidation state, the 2708 changes were off by 120% of their measured mean size, and 93% of the 1736 of a power of ten or more had the right sign. The check of ωB97M-V, whose marks were 2 powers of ten, 50% and 85%, was missed."], "members": [{"member": "n = 1", "note": "[Ru(H₂O)₆]³⁺ + C₃H₂O₄²⁻ ⇌ [Ru(C₃H₂O₄)(H₂O)₄]⁺ + 2 H₂O.", "ωB97M-V": 26.9, "PBE0-D3(BJ)": 28.0, "r²SCAN-D4": 29.0, "LC-ωPBE-D3(BJ)": 27.1}, {"member": "n = 2", "note": "[Ru(C₃H₂O₄)(H₂O)₄]⁺ + C₃H₂O₄²⁻ ⇌ [Ru(C₃H₂O₄)₂(H₂O)₂]⁻ + 2 H₂O.", "ωB97M-V": 21.7, "PBE0-D3(BJ)": 22.0, "r²SCAN-D4": 22.7, "LC-ωPBE-D3(BJ)": 21.7}, {"member": "n = 3", "note": "[Ru(C₃H₂O₄)₂(H₂O)₂]⁻ + C₃H₂O₄²⁻ ⇌ [Ru(C₃H₂O₄)₃]³⁻ + 2 H₂O.", "ωB97M-V": 13.1, "PBE0-D3(BJ)": 13.1, "r²SCAN-D4": 13.8, "LC-ωPBE-D3(BJ)": 13.3}], "agreement": {"margin": 0.5, "all methods": {"on_each_member's_sign": {"agree": 3, "disagree": 0}, "on_each_pair's_order": {"agree": 3, "disagree": 0}}, "PBE0-D3(BJ) against ωB97M-V": {"on_each_member's_sign": {"agree": 3, "disagree": 0}, "on_each_pair's_order": {"agree": 3, "disagree": 0}, "mean_difference": 0.467, "mean_absolute_difference_as_percent_of_the_mean_size": 2.3, "mean_absolute_difference_in_changes_between_members_as_percent_of_their_mean_size": 8.0}, "r²SCAN-D4 against ωB97M-V": {"on_each_member's_sign": {"agree": 3, "disagree": 0}, "on_each_pair's_order": {"agree": 3, "disagree": 0}, "mean_difference": 1.27, "mean_absolute_difference_as_percent_of_the_mean_size": 6.2, "mean_absolute_difference_in_changes_between_members_as_percent_of_their_mean_size": 10.1}, "LC-ωPBE-D3(BJ) against ωB97M-V": {"on_each_member's_sign": {"agree": 3, "disagree": 0}, "on_each_pair's_order": {"agree": 3, "disagree": 0}, "mean_difference": 0.133, "mean_absolute_difference_as_percent_of_the_mean_size": 0.6, "mean_absolute_difference_in_changes_between_members_as_percent_of_their_mean_size": 1.4}}}, {"quantity": "the product's shortest bond from the centre to that ligand, in Å", "methods_and_checks": ["B3LYP-D4 in C-PCM water, with no outer waters. Each species' form was chosen by ωB97M-V, allowing for outer waters, and so needn't be its lowest without them, or in another method."], "members": [{"member": "n = 1", "note": "In [Ru(C₃H₂O₄)(H₂O)₄]⁺.", "B3LYP-D4": 1.97}, {"member": "n = 2", "note": "In [Ru(C₃H₂O₄)₂(H₂O)₂]⁻.", "B3LYP-D4": 2.004}, {"member": "n = 3", "note": "In [Ru(C₃H₂O₄)₃]³⁻.", "B3LYP-D4": 2.03}]}]}